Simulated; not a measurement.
{"formula": "Lu0.7Sc1.3Si2O7", "space_group": "C2/m", "property": "random alloy", "of": {"alloy": "(Lu1-xScx)2Si2O7", "x": 0.65}, "method": {"name": "r²SCAN on a special quasirandom cell of 110 atoms, at 0 K and without the entropy of mixing; the gap is HSE06's without spin–orbit coupling, self-consistent on one k-point, plus what a dense mesh adds in the end members, and with degenerate band edges averaged", "program": "The DFT code, and icet 4.0 for the arrangement", "known_error": "In our tests on 19 crystals other than halides to which it gave over 6 eV, HSE06 missed the measured gap, mostly an edge of absorption, by 0.65 eV on average, and was usually too narrow; in 15 alloys, mostly of tetrahedral semiconductors, its bowing was 0.2 eV off on average."}, "notes": ["In our tests two codes' mixing energies differed by up to 1.3 meV per atom, which here would be 0.03 eV in the interaction parameter.", "The distances are means over each shared site's 6 nearest atoms.", "Coordinates of k are in the reciprocal axes of the conventional cell."], "structure": {"cell": {"a": 6.604, "b": 8.606, "c": 4.697, "beta": 102.49}, "sites": [[{"Lu": 0.35, "Sc": 0.65}, "4g", 0, 0.3086, 0], ["Si", "4i", 0.2224, 0, 0.4097], ["O", "2c", 0, 0, 0.5], ["O", "4i", 0.39, 0, 0.7191], ["O", "8j", 0.2363, 0.1554, 0.2159]], "relaxed_in": "r²SCAN", "starting_structure": "one between the relaxed Lu2Si2O7 and Sc2Si2O7, both begun in the structure of Lu2Si2O7, which is a measured one from the Crystallography Open Database"}, "values": {"band_gap_eV": 6.47, "band_gap_with_spin_orbit_eV": 6.41, "gap_type": "indirect", "valence_top_at": "Γ", "conduction_bottom_at": "zone-boundary point k = (0, 1, 0)", "least_direct_gap_eV": 6.68, "bowing_at_this_x_eV": 1.29, "bowing_with_spin_orbit_eV": 1.42, "end_members_gaps_in_this_structure_eV": {"Lu2Si2O7": 6.54, "Sc2Si2O7": 6.39}, "mixing_energy_meV_per_atom": 3.1, "interaction_parameter_eV_per_shared_site": 0.075, "formation_energy_eV_per_atom": -3.453, "density_g_per_cm3": 4.45, "volume_Å3_per_atom": 11.85, "volume_above_vegards_law_percent": -0.1, "mean_nearest_neighbour_distances_Å": {"Lu–O": 2.22, "Sc–O": 2.13}}, "ground_state": {"method": "r²SCAN", "program": "dft", "energy_above_hull_meV_per_atom": 3}, "notes_on_the_results": {"notes": ["The gap with spin–orbit coupling is HSE06's, less the 0.06 eV that the coupling takes from r²SCAN's gap in this cell.", "The bowing is of the gap from Γ to zone-boundary point k = (0, 1, 0), which is 7.47 eV in Lu2Si2O7 and 6.39 in Sc2Si2O7.", "The structure is the supercell's average, in Lu2Si2O7's symmetry, and the atoms lie up to 0.21 Å from its sites. A learned potential took the relaxation's first steps, and DFT finished it.", "The formation energy is relative to hcp Lu (ferromagnetic in r²SCAN, unlike the real metal; the moments lower that metal by about 25 meV per Lu atom), hcp Sc (ferromagnetic in r²SCAN, unlike the real metal; the moments lower that metal by about 40 meV per Sc atom), diamond Si and O₂ molecules."]}, "run_times": {"this_property": ["r²SCAN single point, 3 runs (11 atoms): from 6 s (75 k-points, spin-polarised) to 16 s (288 k-points) on 4 vCPUs, summing to 30 s.", "r²SCAN relaxation (11 atoms, 75 k-points, 5 steps): 9 s on 4 vCPUs (Intel Xeon 6975P-C).", "r²SCAN single point with band energies, 2 runs (11 atoms, 75 k-points): 8 s (bands at 5 k-points) and 14 s (bands at 114 k-points) on 4 vCPUs (Intel Xeon).", "The learned potential PET-MAD, first guess at the structure, which DFT may not use (11 atoms): 15 s on 4 vCPUs (AMD EPYC).", "r²SCAN single point, 3 runs (11 atoms): from 8 s (80 k-points) to 10 s (324 k-points) on 4 vCPUs (Intel Xeon), summing to 27 s.", "r²SCAN relaxation (11 atoms, 80 k-points, 4 steps): 8 s on 4 vCPUs (Intel Xeon).", "r²SCAN relaxation (110 atoms, 2×2×2 k-mesh, 4 steps): 53 s on 16 vCPUs (Intel Xeon).", "r²SCAN single point with band energies, 2 runs: 6 s (11 atoms, 80 k-points, bands at 145 k-points) and 21 s (110 atoms, 1 k-point, bands at 6 k-points) on 16 vCPUs (Intel Xeon).", "r²SCAN single point with band energies, 3 runs (11 atoms): from 5 s (80 k-points, bands at 11 k-points) to 6 s (10 k-points, bands at 5 k-points) on 4 vCPUs (Intel Xeon), summing to 16 s.", "The learned potential PET-MAD, relaxations of the shaken end members, with the choice of their supercell (110 atoms): 61 s on 4 vCPUs (Intel Xeon).", "HSE06 single point with band energies, 4 runs (11 atoms, bands at 5 k-points): from 9 s (36 k-points) to 16 s (10 k-points) on 16 vCPUs, summing to 46 s.", "icet and the learned potential PET-MAD, search for a special quasirandom structure, and its relaxation to start DFT from (110 atoms): 55 s on 4 vCPUs (Intel Xeon).", "r²SCAN+SOC single point with band energies, 2 runs (11 atoms, 10 k-points, bands at 5 k-points): 9 to 13 s each on 4 vCPUs (Intel Xeon).", "r²SCAN+SOC single point with band energies (110 atoms, 1 k-point, bands at 2 k-points): 37 s on 16 vCPUs (AMD EPYC).", "HSE06 single point with unfolded bands (110 atoms, 1 k-point, bands at 5 k-points): 33 min on 16 vCPUs (Intel Xeon).", "Together these used 9.9 vCPU-hours.", "Its runs, timed or not, include those on its pure end members."]}}